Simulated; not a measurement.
{"formula": "LiSmSn2", "space_group": "Cmcm", "property": "Seebeck coefficient against doping and temperature", "of": {"carriers": "electrons"}, "method": {"name": "Boltzmann equation at a constant relaxation time, on r²SCAN's bands with spin–orbit coupling", "program": "VASP 6.6.1 and BoltzTraP2 26.3.1", "known_error": "In our tests on six undoped semimetals at 300 K, it had the wrong sign in four, and missed the measured coefficients by 9 to 177 μV/K. In later tests with our DFT code on ScAs and WSi₂, whose bands overlap by over 1 eV, it had the right signs, and missed their small coefficients by up to 7 μV/K. Our only test on a doped crystal whose bands overlap by over 0.1 eV in r²SCAN was Cu₃SbSe₄, which is really a semiconductor, and there it missed measured coefficients by up to 340 μV/K."}, "notes": ["The bands are VASP's, with its own PAW files, since our DFT code can't give spin–orbit coupling with the PAW files that we made to hold 4f in the core. So their gap without the coupling can differ from the ground state's.", "Each mass is that of one parabolic band with as many electrons and the same conductivity or Seebeck coefficient. Those are of the electrons alone, and count the undoped crystal's own among them.", "The values without an axis are for grains of all orientations side by side.", "While one sign of carrier conducts, the coefficient depends on how the relaxation time changes with energy, and not on its length. The second set of values has scattering in proportion to the density of states, which in doped crystals missed measurements by more, nearly always falling short, and sometimes had the wrong sign. Among undoped semimetals it had the measured sign in CoSi, NbP, NbAs, TaAs and ScAs, but on r²SCAN's bands not in Fe₂VAl.", "Doping only moves the Fermi level in the static crystal's bands, which is crude at 10²¹ per cm³. Phonon drag and polarons are left out, and whether the crystal can be so doped or so heated isn't calculated.", "The remaining notes are on the crystal's structure and ground state.", "A real form can lie above another if it is made at high pressure or temperature. DFT can also misrank two forms, as r²SCAN puts rutile above anatase, and hcp Co above bcc.", "Sm is calculated as trivalent, with its 4f electrons held in the core, so their moment and levels are left out. Its PAW file is pslibrary's, regenerated with an added f projector that was set by agreement with VASP.", "The ground state's values with spin–orbit coupling are our DFT code's without it, plus the changes that VASP finds in r²SCAN, since our DFT code can't add it with our PAW files that hold 4f electrons in the core."], "caution": "Some of these results are doubtful; see the notes after them.", "values": {"seebeck_coefficient_microvolt_per_K": null}, "structure": {"cell": {"a": 4.482, "b": 18.989, "c": 4.469}, "sites": [["Li", "4c", 0, 0.1752, 0.25], ["Sm", "4c", 0, 0.3916, 0.25], ["Sn", "4c", 0, 0.0444, 0.25], ["Sn", "4c", 0, 0.7502, 0.25]], "relaxed_in": "r²SCAN", "starting_structure": "a calculated one from the Materials Project"}, "ground_state": {"method": "r²SCAN", "program": "our DFT code", "energy_above_hull_meV_per_atom": 53, "magnetic_order_without_4f_moments": "none"}, "notes_on_the_results": {"notes": ["The interpolation misses further points by about 18 meV, which is more than our check allows. So the figures are only a guide, and aren't counted as this crystal's values.", "The undoped crystal's own electrons and holes change the coefficient by 10 μV/K or more up to 10²¹ per cm³ at 300 K, up to 10²¹ at 600 K and up to 10²¹ at 900 K, and the second set's often at heavier doping and lower temperature too. Those values hang on the overlap, and on giving electrons and holes the same relaxation time. r²SCAN can close a real gap.", "The bands have an overlap of 0.79 eV, against an overlap of 0.80 eV without spin–orbit coupling. A narrow gap or an overlap can change much with the method, and these results with it. The 4f electrons of Sm are held in the core. That leaves out their moments, which would scatter the carriers, and their levels, which may lie in the gap and trap them.", "Within 0.3 eV of their bottom, the conduction bands have minima at a point near k = (0, 0, 0.4) (2 valleys), at a point near k = (0, 0.4, 0.49) (2 valleys, 0.06 eV higher), at a point near k = (0.01, 0.99, 0.45) (2 valleys, 0.07 eV higher), at a point near k = (0.12, 0, 0.24) (4 valleys, 0.08 eV higher) and further off at other points. Here k is in the reciprocal axes of the conventional cell. Valleys with a barrier of under 15 meV between them count as one.", "BoltzTraP2 interpolated the bands from 772 k-points that symmetry leaves distinct, and misses further points in and around the overlap by about 18 meV.", "If the real crystal has a gap, even HSE06 may leave it too narrow or closed, since the structure was relaxed without one, which can move the bonds that set it.", "The undoped values hang on the overlap, and the coefficient above all on the assumption that electrons and holes have the same relaxation time. At 300 K the two sets disagree even in its sign, so the bands alone don't settle it.", "The highest power factor is sought among the dopings of 10¹⁷ to 10²¹ per cm³ that give the coefficient the carriers' own sign, and leave the Fermi level within 0.5 eV of the overlap. At 600 and 900 K it is still rising at one of those limits. At 300, 600 and 900 K its coefficient is under 100 μV/K in size, so the carriers' own conduction of heat would leave a poor thermoelectric.", "The remaining notes are on the crystal's structure and ground state.", "Another structure of this formula, one built by analogy with a form of LiSmGe₂, in space group Pnma, lies 26 meV per atom below the crystal."]}, "run_times": {"this_property": ["VASP, r²SCAN single point (8 atoms, 32 k-points, light settings): 60 s on 4 vCPUs (Intel Xeon).", "VASP, r²SCAN single point (8 atoms, 280 k-points): 3.0 min on 16 vCPUs (AMD EPYC).", "VASP, r²SCAN single point with band energies (8 atoms, 280 k-points, bands at 134 k-points): 5.9 min on 16 vCPUs (AMD EPYC).", "VASP, r²SCAN+SOC single point with band energies, 4 runs (8 atoms, 270 k-points): from 28 min (bands at 48 k-points) to 80 min (bands at 260 k-points) on 16 vCPUs, summing to 4.2 h.", "BoltzTraP2, band interpolation and Boltzmann transport (8 atoms, 20 bands, 772 irreducible k-points): 25 s on 4 vCPUs (AMD EPYC).", "BoltzTraP2, band interpolation and search for valleys (8 atoms, 20 bands, 772 irreducible k-points): 20 s on 4 vCPUs (AMD EPYC).", "Together these used 70 vCPU-hours."]}}